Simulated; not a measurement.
{"material": "amorphous SiO₂/largely crystalline HfO₂ with an oxide layer of 75% Al and 25% Ho", "family": "dipole layers between amorphous silica and largely crystalline hafnia", "design": {"dopant": "Al", "codopant": "Ho", "share": 25}, "added_cations_1e14_per_cm2": {"Al": 5.44, "Ho": 1.81}, "method": "Learned potentials made this structure. NEP89 quenched the two films, and PET-MAD relaxed them, and then, with every mass set to 25 u, melted the middle of the stack at 5000 K, held it at 3200 K for 4.5 ps, cooled it to 1400 K in 9 ps and then to 100 K, and relaxed it. r²SCAN in our DFT code at 500 eV (PAW, Γ point, dipole correction) then relaxed it for up to 12 steps, towards 0.12 eV/Å. Atoms tagged 0 stayed where the potentials put them, and those tagged 2 moved as one body. The undoped stacks' and crystalline oxides' values were calculated beforehand in our DFT code, with the same PAW files. A threshold shift is the vacuum step of a blank, which is the same stack with a layer of HfO₂, less this stack's. The learned potential is poor for open 4f shells, so it melted Y in place of Ho, and only the DFT relaxation tells the two apart. There Ho is trivalent, with its 4f electrons held in the core, so their levels are left out of the gap.", "check_against_measurements": "This method missed its check: for six elements, differences between mean shifts were 0.32 V off, where 0.25 was allowed and predicting no change gives 0.44. That supports a large change's direction, and not its size. The other quantities are unchecked. Measured with Al alone, in other stacks: +40 mV for each 10¹⁴/cm² (Suarez-Segovia et al., IEEE Electron Device Letters), and +0.12 V for 0.56 nm of its oxide (Zheng et al., IEEE Transactions on Electron Devices, 2022). No measured shift was compared for Ho.", "limits": "There is no silicon channel, gate metal or fixed charge, and the layer was put at the interface by hand. The potentials have no explicit long-range electrostatics. PET-MAD's energies favour large dipoles more than r²SCAN's do, so it probably exaggerates differences between layers. The slab's free faces can set its gap. The melt's height is fixed by an assumed volume for each oxide, which the added thickness mostly repeats.", "note": "This is one small glass. Its step scatters from glass to glass by 0.6 to 1.2 V, depending on the layer, so only the mean of many is a prediction. A state's shares are as our DFT code divides it among the atoms, and another division would give other shares.", "caution": "Some of these results are doubtful; see the notes after them.", "zero_of_the_shifts": "The blank only adds HfO₂ to HfO₂, which should shift nothing, yet its vacuum step lies 0.26 ± 0.05 V from that of the stack with no layer, for an unknown cause. So the zero of these shifts is unsure by about that much, and those from the blank were mostly more negative than the measured ones.", "threshold_shift_of_all_cells_V": {"mean": 0.084, "standard_error": 0.072, "cells": 127, "mean_from_the_stack_with_no_layer": 0.348}, "r2SCAN": {"vacuum_step_hafnia_less_silica_eV": -1.778, "slab_gap_eV": 4.496, "highest_filled_state_shares": {"O": 0.95, "Si": 0.0, "Hf": 0.04, "Al": 0.0, "Ho": 0.0}, "lowest_empty_state_shares": {"O": 0.41, "Si": 0.0, "Hf": 0.59, "Al": 0.0, "Ho": 0.0}, "threshold_shift_V": 0.254, "largest_force_left_eV_per_angstrom": 0.069, "dopants": {"Al": {"effective_coordination_number": 4.48, "oxygen_bond_angstrom": 1.813, "share_of_its_oxygens_on_Si": 0.52, "share_of_its_oxygens_on_Hf": 0.64}, "Ho": {"effective_coordination_number": 5.25, "oxygen_bond_angstrom": 2.227, "share_of_its_oxygens_on_Si": 0.5, "share_of_its_oxygens_on_Hf": 0.6}}, "Si_O_Si_bridges": 39, "oxygens_on_one_Si": 19, "O_O_bonds": 0}, "structure_from_the_learned_potentials": {"cell_angstrom": [10.5, 10.5, 28.0], "elements": "O Si Si O O O Si O O O O Si O Si Si O Si Si O O O Si Si O O O O O O O O O Si O O O Si Si O O O Si O O O O Si O Si O Si O O O O Si O O Si Si O O Si Si O O Si O Si O O O Hf O O Hf O O Hf O O O Hf Hf Hf O O Hf O O Hf O O Hf O O O Hf O O O O O O Hf Hf O O O O O O O O O O O Hf Hf O O O O O O Hf Hf O O Hf O O Hf Hf Hf O O O O Hf O Hf Hf Hf O Al O Al O O O Ho O Ho Al O O O O Al Al Al O O", "tags": "11011110011110101111101110110111100101000000001100000110011111001001000012212211222112212211122211111112211121121222122111212212221122222111122111111111111111111111", "positions_angstrom": [[1.261, 2.332, 9.425], [1.641, 7.994, 9.206], [0.545, 3.571, 8.624], [1.969, 3.221, 11.824], [0.06, 4.639, 9.731], [8.428, 1.75, 9.626], [4.3, 1.619, 15.012], [4.433, 6.752, 5.037], [5.133, 9.379, 5.533], [9.563, 10.127, 10.57], [4.86, 5.501, 9.264], [9.994, 6.056, 10.284], [10.28, 9.123, 12.864], [8.955, 9.348, 6.674], [6.427, 5.333, 14.987], [5.259, 4.156, 5.093], [2.795, 8.669, 13.982], [8.586, 7.483, 15.374], [3.583, 9.252, 12.598], [7.292, 2.603, 11.924], [9.651, 5.891, 11.82], [8.358, 6.497, 7.927], [3.427, 9.842, 11.05], [3.671, 0.852, 16.364], [2.864, 1.852, 14.245], [4.256, 7.725, 7.474], [8.656, 6.462, 9.486], [1.882, 7.404, 13.596], [6.817, 6.023, 7.851], [4.806, 9.711, 10.202], [1.866, 9.828, 14.618], [6.69, 4.527, 16.391], [5.794, 0.115, 9.279], [9.848, 2.943, 7.65], [9.446, 10.3, 7.888], [8.046, 8.993, 14.942], [4.066, 5.213, 5.471], [1.756, 1.914, 10.93], [5.896, 3.523, 7.503], [5.955, 1.586, 5.578], [10.474, 4.151, 5.36], [6.244, 3.152, 5.957], [1.408, 8.662, 7.71], [2.59, 8.597, 5.47], [10.284, 9.016, 5.748], [8.441, 7.936, 7.247], [7.147, 2.509, 10.344], [0.651, 1.133, 11.94], [6.064, 0.06, 6.191], [7.864, 3.404, 5.771], [1.165, 8.214, 6.177], [2.559, 4.74, 5.023], [1.379, 4.453, 7.526], [7.265, 9.926, 9.337], [3.018, 0.911, 10.947], [1.242, 4.994, 5.975], [0.971, 6.608, 6.006], [2.56, 6.667, 9.087], [9.95, 10.48, 12.097], [8.711, 0.176, 9.311], [5.853, 1.606, 9.917], [6.999, 4.015, 9.736], [9.262, 3.897, 6.435], [3.867, 6.323, 8.264], [2.28, 9.06, 10.227], [5.434, 0.229, 7.691], [4.122, 8.143, 5.876], [0.384, 7.375, 9.987], [6.134, 4.733, 8.564], [9.126, 5.378, 7.077], [7.634, 10.082, 6.034], [3.843, 5.244, 7.07], [1.066, 2.929, 13.574], [5.689, 7.805, 21.16], [5.688, 0.028, 20.967], [0.421, 2.487, 17.628], [9.189, 7.804, 21.159], [7.441, 5.318, 22.921], [0.183, 8.031, 17.582], [5.754, 6.711, 17.642], [9.191, 0.028, 20.967], [0.438, 2.878, 22.971], [9.189, 4.025, 22.548], [9.264, 5.045, 18.811], [7.534, 2.776, 16.994], [3.938, 5.319, 22.922], [9.187, 2.554, 21.159], [4.016, 7.834, 17.451], [3.938, 8.127, 22.973], [7.438, 2.877, 22.977], [9.12, 0.014, 18.917], [10.323, 8.073, 15.515], [0.296, 6.473, 18.933], [9.19, 9.274, 22.55], [0.439, 8.126, 22.973], [0.44, 0.069, 22.924], [7.439, 1.12, 19.412], [2.441, 4.921, 18.781], [9.614, 3.511, 13.334], [5.728, 9.146, 17.038], [7.593, 6.441, 19.327], [5.86, 1.667, 17.537], [0.368, 9.223, 19.234], [0.438, 5.319, 22.922], [2.189, 4.024, 22.548], [3.263, 4.645, 15.579], [6.968, 6.889, 15.099], [1.368, 0.622, 17.249], [7.439, 0.067, 22.924], [3.785, 1.223, 19.135], [4.551, 3.045, 15.784], [9.19, 5.278, 20.964], [3.846, 6.406, 19.311], [2.19, 0.027, 20.967], [5.689, 5.279, 20.965], [5.689, 2.554, 21.161], [7.447, 3.916, 18.849], [5.689, 4.025, 22.548], [7.438, 6.69, 21.448], [2.346, 3.31, 17.227], [4.28, 3.882, 18.597], [0.585, 3.972, 19.067], [2.189, 2.553, 21.159], [9.098, 1.432, 17.371], [3.939, 2.878, 22.974], [3.938, 1.438, 21.45], [5.845, 5.13, 18.881], [7.439, 8.126, 22.975], [2.188, 5.278, 20.965], [2.189, 9.274, 22.549], [0.368, 1.315, 19.35], [4.032, 9.192, 18.951], [0.438, 6.689, 21.447], [5.69, 9.275, 22.55], [0.437, 1.438, 21.448], [2.188, 7.805, 21.157], [3.939, 0.068, 22.925], [0.514, 1.773, 15.253], [2.829, 5.967, 17.026], [2.159, 10.186, 18.872], [9.347, 9.482, 17.246], [7.438, 1.439, 21.45], [3.938, 6.69, 21.447], [5.768, 10.48, 18.77], [7.867, 2.03, 15.126], [2.004, 0.75, 15.583], [7.317, 4.648, 13.799], [4.093, 2.283, 17.633], [4.833, 5.468, 14.713], [9.306, 6.542, 14.165], [8.934, 0.766, 13.109], [5.875, 9.193, 14.873], [2.105, 8.567, 17.453], [9.346, 0.229, 15.388], [8.894, 5.132, 13.168], [7.398, 9.159, 18.966], [8.616, 7.032, 17.026], [1.705, 4.519, 14.464], [9.434, 3.915, 17.144], [7.219, 7.684, 18.028], [8.156, 2.393, 13.402], [0.2, 7.72, 13.79], [5.406, 0.735, 14.324], [3.909, 8.263, 15.147]]}, "structure_after_r2SCAN": {"cell_angstrom": [10.5, 10.5, 28.0], "elements": "O Si Si O O O Si O O O O Si O Si Si O Si Si O O O Si Si O O O O O O O O O Si O O O Si Si O O O Si O O O O Si O Si O Si O O O O Si O O Si Si O O Si Si O O Si O Si O O O Hf O O Hf O O Hf O O O Hf Hf Hf O O Hf O O Hf O O Hf O O O Hf O O O O O O Hf Hf O O O O O O O O O O O Hf Hf O O O O O O Hf Hf O O Hf O O Hf Hf Hf O O O O Hf O Hf Hf Hf O Al O Al O O O Ho O Ho Al O O O O Al Al Al O O", "tags": "11011110011110101111101110110111100101000000001100000110011111001001000012212211222112212211122211111112211121121222122111212212221122222111122111111111111111111111", "positions_angstrom": [[1.305, 2.319, 9.319], [1.678, 8.021, 9.187], [0.545, 3.571, 8.624], [2.185, 3.362, 11.564], [0.068, 4.638, 9.744], [8.45, 1.794, 9.594], [4.482, 2.038, 14.759], [4.433, 6.752, 5.037], [5.133, 9.379, 5.533], [9.674, 10.239, 10.529], [4.859, 5.496, 9.262], [10.034, 6.1, 10.233], [10.584, 9.275, 12.725], [8.955, 9.348, 6.674], [6.592, 5.753, 14.852], [5.259, 4.156, 5.093], [3.023, 8.99, 13.949], [8.824, 7.838, 15.236], [3.733, 9.458, 12.519], [7.347, 2.674, 11.894], [9.827, 6.077, 11.797], [8.358, 6.497, 7.927], [3.506, 9.897, 10.949], [3.86, 1.328, 16.15], [3.044, 2.152, 13.969], [4.256, 7.725, 7.474], [8.65, 6.439, 9.491], [2.179, 7.635, 13.72], [6.817, 6.023, 7.851], [4.879, 9.672, 10.133], [2.068, 10.152, 14.518], [6.79, 4.952, 16.282], [5.85, 0.126, 9.258], [9.848, 2.943, 7.65], [9.446, 10.3, 7.888], [8.31, 9.346, 14.755], [4.066, 5.213, 5.471], [1.916, 1.994, 10.786], [5.896, 3.523, 7.503], [5.955, 1.586, 5.578], [10.474, 4.151, 5.36], [6.244, 3.152, 5.957], [1.408, 8.662, 7.71], [2.59, 8.597, 5.47], [10.284, 9.016, 5.748], [8.441, 7.936, 7.247], [7.174, 2.538, 10.323], [0.826, 1.293, 11.841], [6.064, 0.06, 6.191], [7.864, 3.404, 5.771], [1.165, 8.214, 6.177], [2.559, 4.74, 5.023], [1.379, 4.453, 7.526], [7.324, 9.952, 9.353], [3.143, 0.963, 10.751], [1.242, 4.994, 5.975], [0.971, 6.608, 6.006], [2.576, 6.678, 9.104], [10.152, 10.628, 12.015], [8.754, 0.222, 9.299], [5.894, 1.604, 9.926], [7.016, 4.034, 9.721], [9.262, 3.897, 6.435], [3.867, 6.323, 8.264], [2.324, 9.069, 10.229], [5.434, 0.229, 7.691], [4.122, 8.143, 5.876], [0.364, 7.429, 9.861], [6.134, 4.733, 8.564], [9.126, 5.378, 7.077], [7.634, 10.082, 6.034], [3.843, 5.244, 7.07], [1.26, 3.248, 13.317], [5.896, 8.424, 20.881], [5.895, 0.647, 20.687], [0.632, 3.034, 17.355], [9.395, 8.424, 20.879], [7.647, 5.938, 22.642], [0.418, 8.556, 17.445], [5.972, 7.242, 17.377], [9.398, 0.647, 20.688], [0.645, 3.497, 22.692], [9.395, 4.645, 22.269], [9.439, 5.659, 18.497], [7.762, 3.206, 16.858], [4.144, 5.938, 22.642], [9.394, 3.173, 20.879], [4.23, 8.323, 17.25], [4.145, 8.746, 22.694], [7.645, 3.496, 22.697], [9.342, 0.559, 18.677], [10.542, 8.459, 15.398], [0.502, 7.065, 18.799], [9.397, 9.894, 22.271], [0.646, 8.746, 22.694], [0.646, 0.689, 22.644], [7.675, 1.768, 19.077], [2.665, 5.459, 18.534], [9.748, 3.727, 13.171], [6.137, 9.628, 16.835], [7.75, 7.034, 19.08], [6.008, 2.212, 17.282], [0.589, 9.829, 19.014], [0.644, 5.939, 22.642], [2.396, 4.644, 22.269], [3.409, 5.149, 15.304], [7.21, 7.28, 14.942], [1.532, 1.101, 17.006], [7.645, 0.687, 22.644], [3.96, 1.808, 18.878], [4.681, 3.517, 15.442], [9.397, 5.898, 20.685], [4.036, 6.994, 19.028], [2.396, 0.647, 20.687], [5.896, 5.898, 20.686], [5.896, 3.173, 20.882], [7.708, 4.481, 18.644], [5.896, 4.645, 22.269], [7.645, 7.309, 21.168], [2.574, 3.799, 16.953], [4.487, 4.437, 18.331], [0.789, 4.586, 18.723], [2.396, 3.172, 20.879], [9.37, 1.906, 17.117], [4.146, 3.497, 22.695], [4.145, 2.058, 21.17], [6.09, 5.66, 18.584], [7.646, 8.746, 22.696], [2.395, 5.898, 20.686], [2.396, 9.894, 22.27], [0.584, 1.93, 19.087], [4.295, 9.78, 18.66], [0.645, 7.308, 21.168], [5.896, 9.894, 22.271], [0.644, 2.058, 21.169], [2.395, 8.424, 20.878], [4.145, 0.688, 22.645], [0.716, 2.151, 14.989], [2.982, 6.473, 16.771], [2.404, 10.748, 18.62], [9.448, 9.887, 17.086], [7.645, 2.058, 21.17], [4.145, 7.309, 21.168], [5.994, 11.038, 18.521], [8.058, 2.33, 15.0], [2.207, 1.154, 15.357], [7.467, 5.007, 13.707], [4.262, 2.83, 17.353], [5.02, 5.97, 14.526], [9.589, 6.782, 14.152], [9.143, 0.937, 13.018], [6.169, 9.619, 14.662], [2.327, 9.073, 17.288], [9.584, 0.608, 15.26], [9.077, 5.378, 13.16], [7.598, 9.742, 18.85], [8.834, 7.423, 16.898], [1.88, 4.859, 14.17], [9.605, 4.417, 16.872], [7.394, 8.323, 17.782], [8.349, 2.563, 13.269], [0.479, 7.944, 13.747], [5.6, 1.115, 14.134], [4.203, 8.725, 15.079]]}, "notes_on_the_results": {"known_limit": "Where our DFT code holds a lanthanide's 4f shell in the core, it uses pslibrary's PAW files with an added f projector. That projector was set by agreement with VASP, so a repeat in VASP isn't wholly independent. "}, "run_times": ["melt and quench of 2 cells with the learned potential PET-MAD, 64 runs (164 atoms): 3,241 to 6,886 s each on 4 vCPUs (AMD EPYC, Intel Xeon).", "r²SCAN relaxation in our DFT code, 128 runs (164 atoms): 120 to 968 s each on 16 vCPUs (AMD EPYC, Intel Xeon).", "HSE06 single point in our DFT code, 4 runs (164 atoms): 566 to 756 s each on 16 vCPUs (AMD EPYC, Intel Xeon)."]}